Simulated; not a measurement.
{"formula": "La4O4Se3", "space_group": "Amm2", "property": "point defect", "of": {"defect": "O vacancy", "site_is_one_of": [["O", "2a", 0, 0, 0.5864], ["O", "2b", 0.5, 0, 0.6148], ["O", "4c", 0.2439, 0, 0.0892]]}, "method": {"name": "r²SCAN supercell at one k-point, searched from several starting structures in PBEsol, corrected for its size, and set against HSE06's band edges", "program": "VASP 6.6.1, with our DFT code for the band edges and the permittivity, and pydefect 0.10.1 for the correction", "known_error": "Seven anion vacancies' levels were 0.6 eV from measured ones on average; formation energies were 0.5 eV off for Schottky and Frenkel pairs, nearly all in halides, and a like calculation of neutral oxygen vacancies was 0.8 eV off."}, "notes": ["Charges from +2 to −2 were calculated, in a supercell of 55 atoms whose images lie 11.0 Å apart. There, at one mean-value k-point, away from Γ, VASP relaxed 13 defect structures with PBEsol, and then, with r²SCAN, the best at each charge that the defect held. A relaxation stops, often at its first step in the second functional, once it is predicted to gain under 4 meV more in the first or 8 meV in the second, and that gain is counted. One that runs out of steps may have up to 50 meV left. The size correction (after Kumagai and Oba) uses a static permittivity of 13 to 39 by axis.", "The remaining notes are on the crystal's structure and ground state.", "The gap in r²SCAN is typically 20 to 30% too narrow, by our tests."], "caution": "Some of these results are doubtful; see the notes after them.", "structure": {"cell": {"a": 8.57, "b": 4.107, "c": 13.242}, "sites": [["La", "2a", 0, 0, 0], ["La", "2b", 0.5, 0, 0.0174], ["La", "4c", 0.2368, 0, 0.6844], ["O", "2a", 0, 0, 0.5864], ["O", "2b", 0.5, 0, 0.6148], ["O", "4c", 0.2439, 0, 0.0892], ["Se", "2a", 0, 0, 0.3105], ["Se", "4c", 0.3549, 0, 0.3568]], "relaxed_in": "r²SCAN", "starting_structure": "a measured one from the Crystallography Open Database"}, "values": {"stable_charges": null, "transition_levels": null, "formation_energy_with_fermi_level_at_valence_band_top_eV": null, "formation_energy_with_fermi_level_in_mid_gap_eV": null}, "ground_state": {"method": "r²SCAN", "program": "our DFT code", "energy_above_hull_meV_per_atom": 0, "magnetic_order": "none"}, "notes_on_the_results": {"notes": ["The band edges are HSE06's, by our DFT code, 2.3 eV apart. Aligned by the mean electrostatic potential, HSE06's valence-band top lies 0.20 eV below r²SCAN's, and its conduction-band bottom 0.23 eV above r²SCAN's, whose gap is 1.83 eV with the supercell's settings. Unless it is said below, a deep level stays put while those edges move, so its depth changes by that edge's shift.", "The defect's levels aren't settled, since at a charge of −2 the whole cell rearranged. Started from the same rearrangement, the perfect supercell gains nothing that matters in PBEsol, so the rearrangement is the defect's own, and reaches too far for this cell.", "The study goes on without counting those runs of the defect, so none of the numbers below is settled. That leaves no calculated state at a charge of −2, though one there may be stable. It may lie far lower, so any formation energy below may be far too high, and any charge beyond those that were calculated is a guess. As the Fermi level rises through the gap, the defect's charge goes from +2 to +1, then 0, then −1. (+2/+1) lies 1.21 eV above the valence-band top and 1.04 eV below the conduction-band bottom. (+1/0) lies 1.60 eV above the valence-band top and 0.65 eV below the conduction-band bottom. (0/−1) lies 1.66 eV above the valence-band top and 0.60 eV below the conduction-band bottom.", "At a charge of 0, its 4 nearest La (at first 2.40 Å away) move by 0.1 to 0.3 Å outwards. At a charge of −1, with one unpaired electron and 85% of the atoms' spin on four La, its 4 nearest La (at first 2.40 Å away) move about 0.1 Å outwards. At a charge of +1, with one unpaired electron and 84% of the atoms' spin on four La, its 4 nearest La (at first 2.40 Å away) move about 0.15 Å outwards. At a charge of +2, its 4 nearest La (at first 2.40 Å away) move by 0.1 to 0.4 Å outwards.", "Formation energy, not settled: 2.44 eV with the Fermi level in mid-gap (0.19 eV at the valence-band top and 2.41 eV at the conduction-band bottom), under the conditions of growth that favour the defect most, with a chemical potential, counted from the element at 0 K, of −3.06 eV for O, in equilibrium with solid La₂O₂Se from the Materials Project and solid La₂OSe₂ from the Materials Project. Under the conditions that favour it least, it costs 1.44 eV more.", "At a charge of +1 the defect can capture a hole from the valence-band top, which frees 1.21 eV. Its luminescence isn't settled, since its levels aren't, so these numbers are only for information. The atoms then move, by 3.1 amu^½ Å in mass-weighted distance, and give 0.57 eV to phonons, so the emission peaks at 0.64 eV. Of that relaxation, 0.17 eV is the correction for the cell's size, mostly for the ions' polarisation beyond it. The motion and its forces are only those within the cell. By the forces that set off that motion, the phonons' mean energy is 33 meV, and so the Huang–Rhys factor is 17. That makes the band 0.32 eV wide at half its height in the cold, and 0.43 eV at 300 K. The two states' parabolas cross 0.18 eV up, which is the classical barrier to capture without light. Any error in HSE06's gap passes into these energies.", "At a charge of −2 at least one starting structure didn't settle, or rearranged the whole cell, and is left out. It didn't settle on every site, so a lower one may have been missed.", "These further numbers aren't settled. A state at a charge of −2 isn't counted, since the whole cell rearranged. If it is counted, then by r²SCAN's own states, at +2, +1, 0, −1 and −2, (+2/−2) lies 1.06 eV below the conduction-band bottom."]}, "run_times": {"this_property": ["Our DFT code, r²SCAN single point (11 atoms, 48 k-points): 7 s on 4 vCPUs (Intel Xeon 6975P-C).", "Our DFT code, HSE06 single point with band energies (11 atoms, 48 k-points, bands at 2 k-points): 2.1 min on 16 vCPUs (Intel Xeon).", "Our DFT code, r²SCAN single point with band energies (11 atoms, 96 k-points, bands at 4 k-points): 19 s on 4 vCPUs (Intel Xeon).", "Our DFT code, r²SCAN DFPT Γ-point phonons, permittivity and Born charges with their ground state (11 atoms, 80 k-points, 605-point k-mesh for the density and further k-points of its own for the field's response): 2.4 min on 16 vCPUs (AMD EPYC).", "pydefect, finite-size charge corrections, 15 runs: 1 to 3 s each on 4 vCPUs (AMD EPYC), summing to 28 s.", "Its runs, timed or not, include those on the perfect crystal, and any on an element, but not those behind its hull of competing phases."]}}